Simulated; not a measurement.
{"formula": "LaY2Sc2", "space_group": "P4/mbm", "property": "plasma frequency and Fermi velocity", "method": {"name": "r²SCAN", "program": "The DFT code and BoltzTraP2 26.3.1", "known_error": "In our tests on 28 metals, its plasma frequencies missed the measured ones by 13% in the median and were mostly too high, most of all in the magnets Fe and FeSn, at 1.7 and 2.6 times the measured."}, "notes": ["BoltzTraP2 interpolated the bands from 468 irreducible k-points. The sums over the Fermi surface are at 300 K, without spin–orbit coupling. The plasma frequency is Drude's, unscreened. All electrons are taken to have one mean free path λ, which isn't calculated. Correlations that make electrons heavier are left out."], "structure": {"cell": {"a": 9.223, "c": 3.655}, "sites": [["La", "2a", 0, 0, 0], ["Y", "4g", 0.1284, 0.6284, 0], ["Sc", "4h", 0.332, 0.832, 0.5]], "relaxed_in": "r²SCAN", "starting_structure": "a calculated one from the Alexandria database"}, "values": {"plasma_frequency_eV": 1.95, "rms_fermi_velocity_1e5_m_per_s": 2.14, "resistivity_times_mean_free_path_1e-16_ohm_m2": 29.7, "lowest_plasma_frequency_eV": 1.77, "highest_plasma_frequency_eV": 2.26, "resistivity_times_mean_free_path_along_best_axis_1e-16_ohm_m2": 22.5, "resistivity_times_mean_free_path_along_worst_axis_1e-16_ohm_m2": 35.5}, "ground_state": {"method": "r²SCAN", "program": "dft", "energy_above_hull_meV_per_atom": 109, "magnetic_order": "none"}, "notes_on_the_results": {"notes": ["The plasma frequency is 1.77 eV in the ab plane and 2.26 along c, with a root mean square of 1.95. On their own k-mesh, these sums have 0.98 states per eV and atom at the Fermi level.", "The resistivity times λ is 35.5 × 10⁻¹⁶ Ω m² in the ab plane and 22.5 along c, with a harmonic mean of 29.7."]}, "run_times": {"this_property": ["r²SCAN single point with band energies (10 atoms, 144 k-points, bands at 40 k-points): 39 s on 4 vCPUs (Intel Xeon).", "r²SCAN single point with band energies, 6 runs (10 atoms, 144 k-points): from 14 s (bands at 80 k-points) to 35 s (bands at 320 k-points) on 16 vCPUs (Intel Xeon), summing to 2.6 min.", "BoltzTraP2, band interpolation and Boltzmann transport, 4 runs (10 atoms, 12 bands): from 3 s (40 irreducible k-points) to 6 s (468 irreducible k-points) on 4 vCPUs (AMD EPYC), summing to 15 s.", "Together these used 45 vCPU-minutes."]}}